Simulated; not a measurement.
{"what": "the O 1s XPS line, atom by atom", "series": ["the O 1s line in this stack, by the atom's bonds and depth, with typical atoms of the commonest and the most unlike bondings", "the core lines of amorphous Ta₂O₅ between electrodes, by the electrode", "the O 1s line of O in each bonding at an interface, from that of the amorphous Ta₂O₅ there, by the stack"], "stack": "amorphous Ta₂O₅ between TiN(001) electrodes", "model": "The clean cell has 270 atoms and an area of 116 Å², with sides of 10.8 and 10.8 Å. It repeats the electrode and the oxide with no vacuum, so it's a shorted capacitor with two interfaces, whose outer planes of metal are 18.3 Å apart. The electrode is 5 atomic planes of rock-salt TiN(001). It has r²SCAN's lattice. The oxide has its exact formula, with no further oxygen for the electrode. So thin a glass lies partly in layers along the electrodes. The learned potential PET-MAD melted the oxide and cooled it over 19 ps to its bulk's density, with springs that kept the electrode whole and the layers from mixing. r²SCAN took the lowest of 3 such stacks, tried 28 local disturbances on it (none of the last round lowered it by over 0.06 eV), and relaxed its atoms and period. It is one model, and a real interface has many structures. A barrier comes from a straight line through the oxide's inner potentials, extended towards the metal, though in a glass they can bend. ", "method": "XPS binding energies by ΔSCF in VASP 6.6.1, with plane waves to 420 eV and PAW potentials, in the meta-GGA r²SCAN, the meta-GGA LAK and the GGA PBEsol, each self-consistent. A binding energy is the total energy with one core electron taken from one atom, less the ground state's, with the atoms held. The valence electrons relax about the hole. The hole is spherical and has no spin, and the other core electrons are frozen, so there are no multiplets, spin–orbit splittings, satellites or widths. The structures were relaxed beforehand in our DFT code's r²SCAN. The runs have the one k-point (¼, ¼, 0), 0.2 eV of Gaussian smearing and no spin. The electron goes to the Fermi level, so the cell stays neutral. The hole's periodic images are removed by this study's own model of a Gaussian charge between grounded plates, with the oxide's calculated optical permittivity. The metal's electrons screen the hole, partly on its own atom, whose gain is counted in the bands within about 1 eV of the Fermi level. Holes are made only in the metal and within about 5.5 Å of it, since in so small a cell a further one and its images can pull the oxide's conduction band down to the Fermi level. The PAW files are N, O, Ta_sv_GW and Ti_sv. Where mixing didn't settle, a run went on by direct minimisation, and any error from FEXCP is that first try's.", "known_errors": "Against measurements, this study's HSE06 values (r²SCAN's at metals) were off on average by 0.32 eV (28.4%) in 55 shifts of atoms at interfaces or defects (with the right sign in 50 of the 51 of 0.3 eV or more), 0.33 eV (12.1%) in 16 shifts between layers (with the right sign in 16 of the 16 of 0.3 eV or more) and 0.42 eV (42% of a typical shift of 1 eV) in 38 lines counted from another element's or from a metal's Fermi level. Our marks are 25% with nine right signs in ten for each of the first two groups, and 0.5 eV for the third. By those, the first misses. Without GeO₂'s values, whose miss led us to change Ge's PAW file, the first group was 0.29 eV (26.6%) off, and the first misses. 49 more measured values have no calculated one. A measured peak's assignment to a bonding is itself often inferred, and some were measured on another shell, as Ga's and Ge's 3d. Of the shifts in the first two groups, O's 12 were 0.50 eV (32.1%) off. As a test of the frozen core, HSE06's shifts between gas molecules were set against all-electron ΔSCF in PySCF: O 1s was, on average over 15 shifts, 0.02 eV (1%) off. The oxide's binding energies include this model's interface dipole, and are probably too high: against 18 measurements, such stacks' barriers for electrons in our DFT code's HSE06 were 0.8 eV off on average (25%) with oxidised interfaces and 1.3 eV (42%) with stoichiometric ones, mostly too low. In r²SCAN, in two stacks on Ru, a 4 × 4 mesh of k-points lowered the metal's line by 0.12 to 0.13 eV, which can be most of a metal atom's shift, and six of the oxide's by up to 0.06 eV (6% of a shift of 1 eV). In four stacks, twice the area moved eight of the oxide's lines by −0.07 to +0.12 eV. It raised most those whose hole draws part of an electron into the oxide, as happens where the barrier is low. ", "notes": ["No value is given where the hole and its periodic images pull an empty level of the oxide down to the Fermi level, and so draw electrons from the metal, which sudden photoemission need not do. That is so in r²SCAN, LAK and PBEsol for O166 and O170, and in r²SCAN and PBEsol for O221 and O205."], "conventions": "A shift is positive where the binding energy is higher, and counts from a layer's mean line in the clean stack: O 1s from that of the amorphous Ta₂O₅. A mean line is that of the layer's regular inner atoms, with their mean initial state and the mean screening of up to three of them. In the oxide they are those 3 to 5.5 Å from the metal, which screens them more than it would a thick film, and so unevenly that this zero is uncertain by a few tenths of an eV. A shift's initial-state part is that of the core's Kohn–Sham level in the ground state, and its final-state part is the rest, which comes from how the hole is screened. Each binding energy is calculated as a difference from the same line in a gas, and put on an absolute scale by the measured O 1s at 539.9 eV in H₂O (as given in Huang, J. Chem. Theory Comput., 20, 7990, 2024). A shift uses no measured value. Bader charges are our DFT code's, in r²SCAN, without the hole. Atoms keep their numbers in the clean stack. A depth counts from the plane that divides two layers, which an interface's own atoms can lie on either side of.", "mean_lines": [{"line": "O 1s", "layer": "amorphous Ta₂O₅", "inner_atoms": 26, "of_which_a_hole_counts_in_the_mean": 1, "shift_eV": "the zero", "O 1s binding energy from the Fermi level, eV": {"LAK": 531.1}, "standard_deviation_of_their_initial_state_shifts_in_PBEsol_eV": 0.31, "part of the line that is screening by the other layers, in the continuum model, eV": -0.35}], "atoms_with_a_hole": [{"atom": "O227", "place": "2.1 Å into the amorphous Ta₂O₅ from the electrode's outer plane at interface 1", "bonds_angstrom": {"Ta165": 1.97, "Ti129": 2.07, "Ta237": 2.226, "Ta167": 2.746}, "bader_charge": -1.29, "O 1s shift, eV": {"LAK": -0.34}, "O 1s binding energy from the Fermi level, eV": {"r²SCAN": 530.71, "LAK": 530.76, "PBEsol": 530.76}, "its_gain_of_electrons_with_the_hole_in_r²SCAN": -0.01}, {"atom": "O229", "place": "2.2 Å into the amorphous Ta₂O₅ from the electrode's outer plane at interface 1", "bonds_angstrom": {"Ta217": 1.925, "Ta226": 2.165, "Ti117": 2.205}, "bond_angles_degrees": [93, 129, 133], "bader_charge": -1.29, "O 1s shift, eV": {"LAK": 0.08}, "O 1s binding energy from the Fermi level, eV": {"r²SCAN": 531.08, "LAK": 531.18, "PBEsol": 531.08}, "its_gain_of_electrons_with_the_hole_in_r²SCAN": 0.0}, {"atom": "O170", "place": "5.1 Å into the amorphous Ta₂O₅ from the electrode's outer plane at interface 1", "bonds_angstrom": {"Ta262": 2.018, "Ta202": 2.114, "Ta228": 2.173}, "bond_angles_degrees": [101, 124, 134], "bader_charge": -1.28}, {"atom": "O166", "place": "4.3 Å into the amorphous Ta₂O₅ from the electrode's outer plane at interface 2", "bonds_angstrom": {"Ta204": 1.836, "Ta137": 2.01}, "bond_angles_degrees": [163], "bader_charge": -1.18}, {"atom": "O205", "place": "4.0 Å into the amorphous Ta₂O₅ from the electrode's outer plane at interface 2", "bonds_angstrom": {"Ta187": 1.723}, "bader_charge": -0.98, "O 1s shift, eV": {"LAK": -0.86}, "O 1s binding energy from the Fermi level, eV": {"LAK": 530.24}}, {"atom": "O221", "place": "3.7 Å into the amorphous Ta₂O₅ from the electrode's outer plane at interface 2", "bonds_angstrom": {"Ta157": 1.801, "Ta215": 2.132}, "bond_angles_degrees": [145], "bader_charge": -1.14, "O 1s shift, eV": {"LAK": -0.36}, "O 1s binding energy from the Fermi level, eV": {"LAK": 530.74}}, {"atom": "O249", "place": "2.0 Å into the amorphous Ta₂O₅ from the electrode's outer plane at interface 2", "bonds_angstrom": {"Ta146": 1.855, "Ti12": 1.929}, "bond_angles_degrees": [107], "bader_charge": -1.12, "O 1s shift, eV": {"LAK": -1.01}, "O 1s binding energy from the Fermi level, eV": {"r²SCAN": 530.03, "LAK": 530.09, "PBEsol": 530.08}, "its_gain_of_electrons_with_the_hole_in_r²SCAN": -0.01}], "PBEsol's initial-state shifts of all the O atoms, with no hole": [{"layer": "amorphous Ta₂O₅", "bonded_to": "one Ta", "atoms": 1, "mean_eV": -0.88}, {"layer": "amorphous Ta₂O₅", "bonded_to": "two Ta", "atoms": 49, "mean_eV": -0.07, "range_eV": [-0.57, 0.5]}, {"layer": "amorphous Ta₂O₅", "bonded_to": "three Ta", "atoms": 24, "mean_eV": 0.14, "range_eV": [-0.25, 0.49]}, {"layer": "amorphous Ta₂O₅", "bonded_to": "four Ta", "atoms": 1, "mean_eV": 0.31}, {"layer": "amorphous Ta₂O₅", "bonded_to": "three Ta and one Ti", "atoms": 1, "mean_eV": 0.06}, {"layer": "amorphous Ta₂O₅", "bonded_to": "two Ta and one Ti", "atoms": 22, "mean_eV": 0.24, "range_eV": [-0.16, 0.78]}, {"layer": "amorphous Ta₂O₅", "bonded_to": "one Ta and one Ti", "atoms": 2, "mean_eV": -0.36, "range_eV": [-0.47, -0.26]}], "median minutes for one hole on 32 CPUs, with each functional starting from the last one's orbitals": {"PBEsol": 10.4, "r²SCAN": 7.7, "LAK": 6.5}, "run_times": ["single points of the ground state in VASP, in PBEsol, then r²SCAN, then LAK (270 atoms): 1,966 s on 32 vCPUs (AMD EPYC).", "single points with a core hole in VASP, in PBEsol, then r²SCAN, then LAK, 7 runs (270 atoms): 1,204 to 3,176 s each on 32 vCPUs (AMD EPYC)."]}